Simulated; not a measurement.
{"formula": "FeNi3", "space_group": "P-6m2", "property": "Bader charges", "method": {"name": "r²SCAN, with Bader's analysis of the density", "program": "our DFT code", "known_error": "In our tests on over 100 crystals, our DFT code's and VASP's mean charges of an element differed by 0.01 e in the median, and by about 0.3 e at most, in perchlorates, where our DFT code's match a calculation with all the electrons."}, "notes": ["Sites are numbered by element in the order of the structure's list, and are given only where an element's atoms differ by 0.05 e or more.", "A Bader charge is not an oxidation state: in a salt it's usually smaller, and in an alloy it also counts how the atoms share the space.", "Our own script averages the atoms' charges, and gives any maximum of the density on a bond between two like atoms of a non-metal or metalloid to those atoms.", "Electrons between the atoms, as in an electride, count as an atom's unless the density has a maximum there.", "The remaining notes are on the crystal's structure and ground state.", "r²SCAN puts the magnetic metals Cr, Fe and Co too low in energy beside many of their compounds, so one that has been made can seem unstable, most of all where that element is among its competing phases.", "r²SCAN can give a metal moments that are too large, or that the real one lacks, and can choose the wrong order."], "structure": {"cell": {"a": 2.482, "c": 8.137}, "sites": [["Fe", "1a", 0, 0, 0], ["Ni", "1b", 0, 0, 0.5], ["Ni", "2h", "1/3", "2/3", 0.251]], "relaxed_in": "r²SCAN", "starting_structure": "a calculated one from the Alexandria database"}, "values": {"mean_charges_e": {"Fe": 0.25, "Ni": -0.08}, "charges_of_unlike_sites_e": {"Ni1": -0.02, "Ni2": -0.11}, "mean_basin_volumes_Å3": {"Fe": 10.5, "Ni": 11.0}}, "ground_state": {"method": "r²SCAN", "program": "our DFT code", "energy_above_hull_meV_per_atom": 127, "magnetic_order": "ferromagnetic"}, "notes_on_the_results": {"notes": ["The remaining notes are on the crystal's structure and ground state.", "The crystal lies 127 meV per atom above another structure of this formula, a measured one (COD 9013941) in space group Pm-3m."]}, "run_times": {"this_property": ["Our DFT code, r²SCAN single point with Bader charges (4 atoms, 5,832 k-points, spin-polarised): 1.8 min on 4 vCPUs (AMD EPYC)."]}}